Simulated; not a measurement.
{"formula": "Pa2NHSe2", "space_group": "Ibam", "property": "orbital make-up of the electronic states", "method": {"name": "r²SCAN, with Löwdin's projections of the states", "program": "our DFT code", "known_error": "In our tests on 61 crystals, our DFT code and VASP agreed within 0.05 eV on a centre and 1 point on a share nine times in ten, but another choice of orbitals often changes a share by 10 to 60% of itself, and typically moves a centre by 0.1 eV, or by 0.3 for an early metal's d and 0.7 for a metal's p."}, "notes": ["Our DFT code projects the states on free atoms' orbitals, made orthogonal by Löwdin's method, and our own script averages over energy, so counts and shares are approximate.", "A shell's centre is the mean energy of the middle 80% of its filled states, over all its element's atoms, and its marks are the means around their 10% and 90% points. Its count includes its share of the bonds, so a formally empty shell has one too.", "What a shell has below the lowest energy that is counted, as in the 2s bands of N, O and F, is left out, so its count can be short.", "Energies are from the Fermi level, and states are counted down to −12 eV. A shell may have gaps between its marks, so its centre is a mean and needn't be a level. Weight in a distant band can pull a mark far out, and the centre too.", "In reality the 5f states of Pa are much changed by spin–orbit coupling and by correlation, which are left out, so their figures are only a rough guide.", "Densities of states are of both spins, and are converged to about 5%, except beside narrow peaks and in dips. Those at the Fermi level are averaged over about 0.1 eV, so beside a steep edge they take in its tail.", "The rest of the states lies in shells that aren't named, such as most elements' outer s, or in no orbital, as between the atoms. Most metals' empty p shells aren't projected on, so their neighbours' counts and shares take in part of that weight.", "The d shell of Pa is wide enough to take in part of the neighbours' states, so its weight in the filled states and at the Fermi level can be too high.", "These states are calculated without spin–orbit coupling, which would split Se 4p.", "The remaining notes are on the crystal's structure and ground state.", "Few compounds of Pa have been made, so a missing competing phase is likelier than usual.", "A partly filled 5f shell has several states in r²SCAN, and a calculation can end in one that is up to 0.1 eV per atom above the lowest, with another gap and another ranking of the magnetic orders. In our tests, r²SCAN's volumes for metals with moments on uranium, plutonium or americium ran from 6% too small to 15% too large.", "The ground state's moments on protactinium are the spins alone, without the orbital moments that spin–orbit coupling brings. The real moments on protactinium, and their order, may be quite different, and in many such metals they vanish.", "DFT can miss strong correlation in the 5f bands of protactinium, so the real states at the Fermi level may be quite different.", "r²SCAN can give a metal moments that are too large, or that the real one lacks, and can choose the wrong order."], "caution": "The crystal's structure or ground state is in some doubt; see the notes after the results.", "values": {"filled_shells": {"Pa 6d": {"electrons_per_atom": 2.0, "centre_eV": -4.53, "lower_mark_eV": -6.1, "upper_mark_eV": -2.3}, "Pa 5f": {"electrons_per_atom": 1.7, "centre_eV": -1.75, "lower_mark_eV": -4.6, "upper_mark_eV": -0.2}, "N 2p": {"electrons_per_atom": 3.7, "centre_eV": -4.34, "lower_mark_eV": -5.8, "upper_mark_eV": -2.7}, "H 1s": {"electrons_per_atom": 1.0, "centre_eV": -5.13, "lower_mark_eV": -6.5, "upper_mark_eV": -3.2}, "Se 4p": {"electrons_per_atom": 4.3, "centre_eV": -3.76, "lower_mark_eV": -5.7, "upper_mark_eV": -2.3}}, "states_at_the_fermi_level_per_eV_per_atom": 0.29, "mean_states_per_eV_per_atom_in_ranges_from_the_fermi_level": {"−1.5 to 0 eV": 0.22, "−0.3 to 0 eV": 0.64, "0 to 0.3 eV": 0.41, "0 to 1.5 eV": 2.04}, "shares_at_the_fermi_level_percent": {"Pa 5f": 81, "Pa 6d": 15, "Se 4p": 2, "the rest": 1}, "states_at_the_fermi_level_per_eV_per_atom_of_its_element": {"Pa 6d": 0.13, "Pa 5f": 0.7, "N 2p": 0.007, "H 1s": 0.007, "Se 4p": 0.021}}, "structure": {"cell": {"a": 5.504, "b": 13.95, "c": 5.625}, "sites": [["Pa", "8j", 0.2263, 0.0954, 0], ["N", "4a", 0, 0, 0.25], ["H", "4b", 0.5, 0, 0.25], ["Se", "8j", 0.231, 0.3226, 0]], "relaxed_in": "r²SCAN", "starting_structure": "a calculated one from the Alexandria database"}, "ground_state": {"method": "r²SCAN", "program": "our DFT code", "energy_above_hull_meV_per_atom": 14, "magnetic_order": "ferromagnetic", "kind_of_order_is_decided_in_this_method": false}, "notes_on_the_results": {"notes": ["Within 1.5 eV of the Fermi level the density of states, per eV and atom and averaged over about 0.1 eV, is highest (3.08) at +1.15 eV. Unaveraged, it is under 0.002, as in a gap or a very light band, from about −1.53 to −0.63 eV.", "The remaining notes are on the crystal's structure and ground state.", "The magnetic order is undecided, since the lowest states are too close to rank with confidence.", "Spin–orbit coupling takes the ground state's density of states at the Fermi level from 0.29 to 0.53 per eV per atom. So large a change may come from a sharp peak, and is then unreliable."]}, "run_times": {"this_property": ["Our DFT code, r²SCAN single point with density of states (12 atoms, 7×7×7 k-mesh, 13×13×13 k-mesh for the density of states, spin-polarised): 2.4 min on 16 vCPUs (Intel Xeon)."]}}